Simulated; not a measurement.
{"formula": "Mg2CdZn2Te5", "space_group": "I-4m2", "property": "refractive index and optical absorption", "method": {"name": "r²SCAN+rVV10 by independent particles, moved to HSE06's gap, without excitons, local fields, phonons or spin–orbit coupling", "program": "dft", "known_error": "In our tests on 54 crystals with direct gaps over 1.2 eV, it missed the refractive index measured below the gap by 3% on average, while Abbe numbers were about a quarter too high, and absorption near the edge was often only half the measured."}, "notes": ["If p, d or f levels of Te form a band edge, spin–orbit coupling mixes them, which can shrink the spread between polarisations.", "The onsets share the error of HSE06's gap. In our tests on 150 semiconductors to which it gave 1 to 4 eV, HSE06 missed the measured gap by 0.3 eV on average, and was up to about 1 eV too narrow in ionic ones.", "The remaining notes are on the crystal's structure and ground state.", "The gap in r²SCAN+rVV10 is typically 20 to 30% too narrow, by our tests.", "With spin–orbit coupling a gap in r²SCAN+rVV10 is usually too narrow, so it needn't be nearer the real one than the gap without."], "caution": "Some of these results are doubtful; see the notes after them.", "structure": {"cell": {"a": 4.445, "c": 31.855}, "sites": [["Mg", "4e", 0, 0, 0.1979], ["Cd", "2a", 0, 0, 0], ["Zn", "4e", 0, 0, 0.4005], ["Te", "2c", 0, 0.5, 0.25], ["Te", "4f", 0, 0.5, 0.0538], ["Te", "4f", 0, 0.5, 0.6457]], "relaxed_in": "r²SCAN+rVV10", "starting_structure": "a calculated one, made by putting other elements into a structure from the Materials Project or the Crystallography Open Database and relaxing it with the learned potential PET-OMat"}, "values": {"refractive_index_at_long_wavelengths": 2.53, "electronic_permittivity": 6.38, "refractive_index_at_589_nm": 2.77, "refractive_index_at_589_nm_by_polarisation": {"across c": 2.77, "along c": 2.75}, "birefringence_at_long_wavelengths": 0.005, "birefringence_at_589_nm": 0.022, "abbe_number": null, "onset_of_direct_absorption_at_1_per_μm_eV": 2.38, "onset_above_band_gap_eV": 0.06, "onset_of_direct_absorption_at_10_per_μm_eV": 3.16, "direct_absorption_at_589_nm_per_μm": 0, "efficiency_of_an_ideal_solar_cell_0.5_μm_thick_by_direct_absorption_percent": 14.3}, "ground_state": {"method": "r²SCAN+rVV10", "program": "dft", "energy_above_hull_meV_per_atom": 15, "magnetic_order": "none"}, "notes_on_the_results": {"notes": ["Every transition is moved up by 0.42 eV, which makes the least direct gap 2.32 eV, as in HSE06. That is also its band gap.", "The transition across r²SCAN+rVV10's least direct gap, at Γ, is allowed: its Kane energy 2|p|²/m is 7.0 eV, as a mean over polarisations (11 across c and 0.00 along c). That is summed over the 2 transitions within about 0.03 eV of the lowest. Another strong transition lies only 0.11 eV higher, and isn't counted.", "Some polarisation reaches 1 per μm at 2.36 eV, and at 2.46 eV all of them do, a spread of 0.10 eV. By axis, it is first reached at 2.36 eV across c and 2.46 eV along c.", "Up to 9 eV, the mean ε₂, smoothed, has peaks of 14 at 5.2 eV and 9.4 at 6.5 eV.", "The mean index rises by 0.2482 from 656 to 486 nm, for an Abbe number of 7.1, which doesn't count, since the crystal absorbs at or near those wavelengths.", "Sunlight (AM1.5G) offers 8.6 mA/cm² above the band gap of 2.32 eV, of which a film 500 nm thick on a mirror, with no reflection at its front, absorbs 7.7. With only the radiative loss of a perfect absorber with that gap, a film's efficiency would be 14.3%.", "Spin–orbit coupling, which is left out, narrows the least direct gap by 0.29 eV, and may move the onsets by as much. The absorption at 589 nm could then be much stronger."]}, "run_times": {"this_property": ["HSE06 single point with band energies (10 atoms, 25 k-points, bands at 1 k-point): 22 s on 16 vCPUs (AMD EPYC).", "r²SCAN+rVV10 single point with independent-particle optics, 2 runs (10 atoms, 49 k-points): 35 s (1 k-point for the optics, 20 empty bands) and 4.0 min (55 empty bands) on 4 vCPUs (Intel Xeon).", "Together these used 24 vCPU-minutes."]}}